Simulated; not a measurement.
{"formula": "Mg2Ag3Ga3", "space_group": "Pmmm", "property": "relaxed structure and formation energy", "method": {"name": "r²SCAN", "program": "dft", "known_error": "On alloys and other crystals with few anions or none in our tests, it missed measured formation enthalpies by 0.05 eV per atom and volumes by 1.5% on average. Its competing phases and elements may have used any of our builds. Put on one zero, their energies agreed within 0.13 meV per atom in nine of ten, but about one magnetic run in fifty ended in another state."}, "notes": ["A learned potential took the relaxation's first steps, and DFT finished it. No distortion of lower symmetry was looked for, except any that an order of spins or orbitals brings, so the crystal may be unstable against one.", "The hull is built from a list of measured and predicted phases of these elements, in the same method. Most of those were relaxed by a learned potential and then loosely by DFT, which in a few left the potential's cell as it was.", "In our tests the cohesive energies of 22 transition metals missed by 0.4 eV per atom on average, and a compound carries its elements' errors in proportion.", "The states at the Fermi level are averaged over about 0.1 eV.", "A label such as Ag1 counts that element's sites, in the structure's order.", "The formation energy is relative to hcp Mg, fcc Ag and α-Ga.", "Our list of phases has no other structure of this formula, so none was compared."], "values": {"formation_energy_eV_per_atom": -0.085, "energy_above_hull_meV_per_atom": 41, "cohesive_energy_eV_per_atom": 2.65, "band_gap_eV": 0.0, "states_at_fermi_level_per_eV_per_atom": 0.29, "unenhanced_sommerfeld_coefficient_mJ_per_K2_per_mol_of_atoms": 0.7, "density_g_per_cm3": 6.95, "volume_Å3_per_atom": 17.37, "magnetic_order": "none", "dimensions_of_bonding": 3, "is_polar": false, "nearest_neighbours_Å": {"Ga–Ga": 2.87, "Mg–Ag": 2.88, "Ag–Ga": 2.9}, "neighbours": {"Mg": "6 Ag (4 at 2.88 and 2 at 2.92 Å) and 6 Ga (4 at 2.92 and 2 at 2.93 Å) [cuboctahedron]", "Ag1": "4 Mg at 2.88 Å, 4 Ag at 2.92 Å and 4 Ga at 2.94 Å [cuboctahedron]", "Ag2": "4 Mg at 2.88 Å and 8 Ga (4 at 2.91 and 4 at 2.92 Å) [cuboctahedron]", "Ag3": "4 Ga at 2.90 Å, 4 Ag at 2.92 Å and 4 Mg at 2.92 Å [cuboctahedron]", "Ga1": "4 Ga at 2.87 Å, 4 Ag at 2.92 Å and 4 Mg at 2.93 Å [cuboctahedron]", "Ga2": "2 Ga at 2.87 Å, 6 Ag (2 at 2.90, 2 at 2.91 and 2 at 2.94 Å) and 4 Mg at 2.92 Å [cuboctahedron]"}, "lowest_mixture_of_other_formulas": [{"formula": "Mg2Ga5", "space_group": "I4/mmm", "share_of_atoms": 0.503, "formation_energy_eV_per_atom": -0.137, "structure_is_from": "the Materials Project"}, {"formula": "MgAg3", "space_group": "Cmcm", "share_of_atoms": 0.425, "formation_energy_eV_per_atom": -0.13, "structure_is_by_analogy": true}, {"formula": "Ag7Ga2", "space_group": "P-62m", "share_of_atoms": 0.072, "formation_energy_eV_per_atom": -0.014, "structure_is_by_analogy": true}], "energy_above_that_mixture_meV_per_atom": 41}, "structure": {"cell": {"a": 4.065, "b": 4.182, "c": 8.175}, "sites": [["Mg", "2q", 0, 0, 0.2497], ["Ag", "1b", 0.5, 0, 0], ["Ag", "1d", 0.5, 0, 0.5], ["Ag", "1e", 0, 0.5, 0], ["Ga", "1g", 0, 0.5, 0.5], ["Ga", "2t", 0.5, 0.5, 0.2523]], "relaxed_in": "r²SCAN", "before_relaxation": {"source": "a calculated one from the Alexandria database", "space_group": "Pmmm", "cell": {"a": 4.113, "b": 4.242, "c": 8.238}, "sites": [["Mg", "2q", 0, 0, 0.2496], ["Ag", "1b", 0.5, 0, 0], ["Ag", "1d", 0.5, 0, 0.5], ["Ag", "1e", 0, 0.5, 0], ["Ga", "1g", 0, 0.5, 0.5], ["Ga", "2t", 0.5, 0.5, 0.2494]]}}, "notes_on_the_results": {"notes": ["The relaxed crystal is itself among the listed phases, one from Alexandria.", "No lower state came from starting with parallel spins."]}, "run_times": {"relaxation_and_ground_state": ["The learned potential PET-MAD, first guess at the structure, which DFT may not use (8 atoms): 12 s on 4 vCPUs (AMD EPYC).", "r²SCAN single point, 5 runs (8 atoms): from 9 s (216 k-points, light settings) to 23 s (648 k-points) on 4 vCPUs (AMD EPYC), summing to 72 s.", "r²SCAN relaxation, 2 runs (8 atoms): 7 s (294 k-points, 5 steps) and 11 s (648 k-points, 4 steps) on 16 vCPUs (AMD EPYC).", "r²SCAN single point with band energies (8 atoms, 320 k-points, bands at 282 k-points): 8 s on 16 vCPUs (AMD EPYC).", "Together these used 13 vCPU-minutes."]}}